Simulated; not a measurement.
{"material": "amorphous SiO₂/largely crystalline HfO₂ with an oxide layer of 75% Pm and 25% Sn", "family": "dipole layers between amorphous silica and largely crystalline hafnia", "design": {"dopant": "Sn", "codopant": "Pm", "share": 75}, "added_cations_1e14_per_cm2": {"Pm": 5.44, "Sn": 1.81}, "method": "Learned potentials made this structure. NEP89 quenched the two films, and PET-MAD relaxed them, and then, with every mass set to 25 u, melted the middle of the stack at 5000 K, held it at 3200 K for 4.5 ps, cooled it to 1400 K in 9 ps and then to 100 K, and relaxed it. r²SCAN in our DFT code at 500 eV (PAW, Γ point, dipole correction) then relaxed it for up to 12 steps, towards 0.12 eV/Å. Atoms tagged 0 stayed where the potentials put them, and those tagged 2 moved as one body. The undoped stacks' and crystalline oxides' values were calculated beforehand in our DFT code, with the same PAW files. A threshold shift is the vacuum step of a blank, which is the same stack with a layer of HfO₂, less this stack's. The learned potential is poor for open 4f shells, so it melted La in place of Pm, and only the DFT relaxation tells the two apart. There Pm is trivalent, with its 4f electrons held in the core, so their levels are left out of the gap.", "check_against_measurements": "This method missed its check: for six elements, differences between mean shifts were 0.32 V off, where 0.25 was allowed and predicting no change gives 0.44. That supports a large change's direction, and not its size. The other quantities are unchecked. No measured shift was compared for Pm. No measured shift was compared for Sn.", "limits": "There is no silicon channel, gate metal or fixed charge, and the layer was put at the interface by hand. The potentials have no explicit long-range electrostatics. PET-MAD's energies favour large dipoles more than r²SCAN's do, so it probably exaggerates differences between layers. The slab's free faces can set its gap. The melt's height is fixed by an assumed volume for each oxide, which the added thickness mostly repeats.", "note": "This is one small glass. Its step scatters from glass to glass by 0.6 to 1.2 V, depending on the layer, so only the mean of many is a prediction. A state's shares are as our DFT code divides it among the atoms, and another division would give other shares.", "caution": "Some of these results are doubtful; see the notes after them.", "zero_of_the_shifts": "The blank only adds HfO₂ to HfO₂, which should shift nothing, yet its vacuum step lies 0.26 ± 0.05 V from that of the stack with no layer, for an unknown cause. So the zero of these shifts is unsure by about that much, and those from the blank were mostly more negative than the measured ones.", "threshold_shift_of_all_cells_V": {"mean": -0.425, "standard_error": 0.08, "cells": 123, "mean_from_the_stack_with_no_layer": -0.168}, "r2SCAN": {"vacuum_step_hafnia_less_silica_eV": -1.911, "slab_gap_eV": 3.887, "highest_filled_state_shares": {"Si": 0.03, "O": 0.95, "Hf": 0.0, "Pm": 0.01, "Sn": 0.01}, "lowest_empty_state_shares": {"Si": 0.02, "O": 0.57, "Hf": 0.07, "Pm": 0.16, "Sn": 0.18}, "threshold_shift_V": 0.432, "largest_force_left_eV_per_angstrom": 0.111, "dopants": {"Pm": {"effective_coordination_number": 5.85, "oxygen_bond_angstrom": 2.364, "share_of_its_oxygens_on_Si": 0.19, "share_of_its_oxygens_on_Hf": 0.69}, "Sn": {"effective_coordination_number": 4.44, "oxygen_bond_angstrom": 1.981, "share_of_its_oxygens_on_Si": 0.44, "share_of_its_oxygens_on_Hf": 0.11}}, "Si_O_Si_bridges": 44, "oxygens_on_one_Si": 8, "O_O_bonds": 0}, "structure_from_the_learned_potentials": {"cell_angstrom": [10.5, 10.5, 29.0], "elements": "Si O Si O O O O O O Si O O Si O O O Si O O O Si O O O Si O O O O O Si O Si Si Si Si Si Si O O O O O Si Si O O O Si O O Si O Si Si O O Si O Si O O O O Si O O O O O Si O O Hf O O O O O O O O Hf Hf O Hf O O Hf O O O O O O O O O Hf Hf Hf Hf Hf Hf Hf O Hf O O O O O Hf Hf Hf Hf O O O Hf O O O Hf O O O Hf O O O O O Hf Hf O O O O Hf O Hf O O Pm O O O O Sn Pm Sn O Pm Pm Pm O O O O O O O Pm O", "tags": "001010011000010001111111000001010000111000110110110101100110010001101110211221221112112121212112221212111221111211212211222211222212122112121221111111111111111111111", "positions_angstrom": [[4.132, 8.754, 5.726], [2.688, 8.373, 5.024], [7.855, 8.196, 13.658], [7.721, 10.191, 6.087], [8.308, 8.034, 12.134], [3.812, 10.216, 6.334], [1.936, 1.716, 5.844], [4.398, 2.254, 10.077], [5.702, 9.3, 11.16], [5.612, 3.394, 6.438], [0.353, 2.418, 7.934], [10.269, 0.332, 6.44], [8.254, 7.881, 8.261], [9.582, 2.98, 10.061], [8.756, 3.938, 7.696], [3.432, 5.638, 8.144], [9.342, 2.672, 8.527], [1.859, 1.492, 10.467], [9.679, 6.221, 10.912], [6.925, 2.815, 10.307], [4.183, 8.827, 10.621], [5.128, 4.653, 10.607], [6.734, 9.355, 13.71], [1.583, 6.32, 9.977], [0.407, 1.832, 6.396], [3.043, 1.366, 8.113], [9.001, 9.326, 8.244], [4.945, 4.82, 6.014], [0.233, 7.231, 5.345], [7.238, 6.858, 14.339], [9.237, 6.753, 5.784], [3.734, 7.827, 9.41], [8.638, 3.799, 6.069], [2.546, 6.866, 8.769], [3.883, 5.871, 6.589], [1.753, 7.31, 5.871], [0.721, 5.995, 11.353], [7.196, 2.519, 11.889], [3.618, 10.234, 10.103], [9.83, 2.774, 5.568], [2.514, 5.866, 5.694], [5.71, 3.415, 8.042], [0.067, 1.761, 12.233], [1.478, 0.99, 11.97], [7.04, 8.724, 5.868], [5.022, 5.56, 13.359], [1.316, 9.914, 12.198], [8.46, 1.379, 8.049], [5.51, 3.342, 9.671], [2.524, 1.734, 12.964], [4.424, 7.41, 6.614], [8.204, 6.793, 11.112], [5.634, 8.903, 5.064], [5.789, 4.926, 12.101], [10.038, 3.145, 11.592], [9.16, 6.843, 7.407], [8.917, 5.226, 5.356], [3.236, 1.217, 9.684], [7.758, 7.338, 9.67], [3.354, 1.25, 6.545], [6.888, 8.104, 7.389], [0.602, 4.376, 11.76], [7.098, 3.296, 5.772], [4.581, 2.198, 6.033], [8.854, 0.055, 7.199], [0.308, 7.861, 17.076], [7.01, 0.946, 12.173], [1.863, 7.658, 7.491], [7.158, 5.722, 11.703], [3.611, 8.111, 11.921], [5.958, 10.22, 12.51], [8.114, 7.74, 5.121], [9.112, 1.496, 23.922], [6.728, 1.452, 18.471], [7.982, 4.977, 20.287], [6.303, 1.493, 23.972], [9.113, 4.998, 23.919], [7.944, 8.566, 20.279], [1.373, 3.244, 22.16], [3.868, 8.494, 23.923], [10.424, 5.242, 19.459], [0.258, 10.394, 18.225], [1.47, 8.587, 18.574], [10.407, 10.243, 23.549], [5.581, 3.216, 18.19], [4.133, 3.305, 19.773], [3.863, 1.501, 23.918], [0.051, 1.546, 20.178], [7.74, 1.495, 22.449], [1.984, 9.635, 14.885], [3.904, 6.744, 21.963], [2.685, 6.973, 18.256], [9.118, 8.496, 23.922], [6.073, 8.028, 16.575], [2.822, 4.95, 20.337], [3.86, 4.998, 23.923], [6.302, 4.994, 23.973], [3.898, 3.251, 21.963], [6.865, 4.828, 18.417], [5.157, 6.745, 23.549], [9.328, 10.292, 19.832], [2.491, 4.996, 22.447], [9.594, 3.389, 19.822], [9.22, 6.757, 19.917], [3.833, 6.703, 19.875], [6.623, 3.245, 22.159], [10.41, 6.745, 23.544], [5.23, 1.502, 19.974], [2.753, 10.238, 18.306], [7.962, 1.345, 20.234], [2.758, 1.459, 20.338], [9.149, 3.244, 21.965], [5.273, 6.646, 15.089], [1.503, 1.507, 18.74], [7.74, 4.995, 22.448], [6.712, 8.625, 18.4], [9.152, 10.243, 21.965], [1.053, 4.995, 23.97], [10.47, 8.389, 19.895], [4.148, 10.245, 19.801], [1.052, 1.494, 23.976], [6.309, 8.496, 23.974], [6.626, 10.244, 22.157], [5.152, 3.245, 23.547], [4.649, 5.393, 16.429], [8.07, 10.172, 18.191], [6.628, 6.746, 22.162], [5.16, 10.243, 23.547], [1.376, 10.245, 22.16], [3.902, 10.242, 21.966], [2.714, 8.546, 20.343], [9.152, 6.746, 21.962], [7.872, 6.774, 18.335], [2.495, 8.496, 22.449], [2.489, 1.495, 22.449], [5.182, 8.32, 19.672], [0.232, 2.972, 18.083], [1.379, 6.747, 22.155], [6.945, 1.74, 16.427], [10.403, 3.244, 23.549], [9.121, 8.524, 14.596], [7.744, 8.495, 22.45], [1.059, 8.493, 23.972], [5.232, 5.278, 19.544], [5.18, 3.304, 15.647], [0.411, 1.647, 15.524], [1.157, 6.876, 12.643], [3.722, 1.451, 15.881], [7.348, 4.776, 16.441], [2.183, 2.091, 14.821], [8.932, 6.594, 16.084], [2.274, 8.465, 13.26], [2.864, 3.025, 18.281], [10.456, 9.883, 15.806], [9.069, 2.982, 16.192], [4.614, 9.919, 15.558], [5.49, 10.308, 18.129], [4.696, 0.176, 13.361], [3.793, 7.832, 14.661], [10.299, 4.88, 16.004], [8.598, 3.204, 12.389], [6.119, 3.413, 12.743], [8.148, 3.193, 18.442], [1.816, 4.925, 17.205], [2.7, 3.894, 15.342]]}, "structure_after_r2SCAN": {"cell_angstrom": [10.5, 10.5, 29.0], "elements": "Si O Si O O O O O O Si O O Si O O O Si O O O Si O O O Si O O O O O Si O Si Si Si Si Si Si O O O O O Si Si O O O Si O O Si O Si Si O O Si O Si O O O O Si O O O O O Si O O Hf O O O O O O O O Hf Hf O Hf O O Hf O O O O O O O O O Hf Hf Hf Hf Hf Hf Hf O Hf O O O O O Hf Hf Hf Hf O O O Hf O O O Hf O O O Hf O O O O O Hf Hf O O O O Hf O Hf O O Pm O O O O Sn Pm Sn O Pm Pm Pm O O O O O O O Pm O", "tags": "001010011000010001111111000001010000111000110110110101100110010001101110211221221112112121212112221212111221111211212211222211222212122112121221111111111111111111111", "positions_angstrom": [[4.132, 8.754, 5.726], [2.688, 8.373, 5.024], [7.832, 8.384, 13.461], [7.721, 10.191, 6.087], [8.272, 8.169, 11.944], [3.812, 10.216, 6.334], [1.936, 1.716, 5.844], [4.423, 2.219, 10.082], [5.647, 9.321, 11.015], [5.612, 3.394, 6.438], [0.353, 2.418, 7.934], [10.269, 0.332, 6.44], [8.254, 7.881, 8.261], [9.575, 2.971, 10.071], [8.756, 3.938, 7.696], [3.432, 5.638, 8.144], [9.342, 2.672, 8.527], [1.84, 1.587, 10.452], [9.677, 6.27, 10.899], [6.928, 2.872, 10.285], [4.134, 8.83, 10.525], [5.106, 4.669, 10.55], [6.63, 9.433, 13.554], [1.596, 6.333, 9.991], [0.407, 1.832, 6.396], [3.043, 1.366, 8.113], [9.001, 9.326, 8.244], [4.945, 4.82, 6.014], [0.233, 7.231, 5.345], [7.296, 7.0, 14.114], [9.237, 6.753, 5.784], [3.748, 7.856, 9.295], [8.638, 3.799, 6.069], [2.546, 6.866, 8.769], [3.883, 5.871, 6.589], [1.753, 7.31, 5.871], [0.711, 6.036, 11.354], [7.153, 2.535, 11.855], [3.484, 10.234, 10.111], [9.83, 2.774, 5.568], [2.514, 5.866, 5.694], [5.71, 3.415, 8.042], [0.077, 1.816, 12.286], [1.527, 1.122, 11.982], [7.04, 8.724, 5.868], [5.04, 5.596, 13.28], [1.38, 10.051, 12.264], [8.46, 1.379, 8.049], [5.493, 3.338, 9.647], [2.56, 1.99, 12.877], [4.424, 7.41, 6.614], [8.198, 6.828, 11.057], [5.634, 8.903, 5.064], [5.787, 4.976, 12.01], [10.016, 3.168, 11.599], [9.16, 6.843, 7.407], [8.917, 5.226, 5.356], [3.208, 1.236, 9.682], [7.708, 7.277, 9.612], [3.354, 1.25, 6.545], [6.888, 8.104, 7.389], [0.551, 4.419, 11.782], [7.098, 3.296, 5.772], [4.581, 2.198, 6.033], [8.854, 0.055, 7.199], [0.199, 7.983, 16.677], [6.815, 0.998, 12.126], [1.863, 7.658, 7.491], [7.175, 5.74, 11.661], [3.562, 8.021, 11.772], [5.786, 10.231, 12.385], [8.114, 7.74, 5.121], [9.075, 1.67, 23.369], [6.753, 1.667, 17.955], [7.975, 5.208, 19.744], [6.266, 1.667, 23.419], [9.076, 5.172, 23.366], [7.918, 8.737, 19.736], [1.336, 3.418, 21.607], [3.831, 8.668, 23.37], [10.415, 5.48, 18.906], [0.273, 10.516, 17.741], [1.473, 8.729, 18.072], [10.37, 10.417, 22.996], [5.59, 3.37, 17.652], [4.136, 3.489, 19.23], [3.826, 1.675, 23.365], [0.008, 1.724, 19.607], [7.704, 1.669, 21.896], [2.002, 9.618, 14.853], [3.867, 6.918, 21.41], [2.679, 7.112, 17.728], [9.082, 8.67, 23.369], [5.97, 8.387, 16.124], [2.774, 5.136, 19.767], [3.823, 5.172, 23.37], [6.265, 5.168, 23.42], [3.861, 3.425, 21.41], [6.793, 5.062, 17.78], [5.12, 6.919, 22.996], [9.337, 10.476, 19.314], [2.455, 5.17, 21.894], [9.545, 3.615, 19.323], [9.181, 6.965, 19.356], [3.867, 6.861, 19.335], [6.586, 3.419, 21.606], [10.373, 6.919, 22.991], [5.202, 1.701, 19.467], [2.798, 10.361, 17.683], [7.933, 1.526, 19.719], [2.693, 1.561, 19.76], [9.112, 3.418, 21.412], [5.368, 6.856, 14.874], [1.452, 1.697, 18.139], [7.703, 5.169, 21.895], [6.73, 8.857, 17.898], [9.115, 10.417, 21.412], [1.017, 5.169, 23.417], [10.464, 8.576, 19.414], [4.122, 10.449, 19.262], [1.016, 1.668, 23.423], [6.272, 8.67, 23.421], [6.59, 10.418, 21.604], [5.116, 3.419, 22.994], [5.234, 5.634, 16.393], [8.103, 10.38, 17.67], [6.591, 6.92, 21.609], [5.123, 10.417, 22.994], [1.339, 10.419, 21.607], [3.866, 10.416, 21.413], [2.7, 8.718, 19.796], [9.116, 6.92, 21.409], [7.867, 6.987, 17.713], [2.458, 8.67, 21.896], [2.452, 1.669, 21.896], [5.17, 8.5, 19.127], [0.217, 3.257, 17.661], [1.342, 6.921, 21.602], [7.104, 1.976, 15.935], [10.366, 3.418, 22.996], [9.098, 8.749, 14.37], [7.708, 8.669, 21.897], [1.023, 8.667, 23.419], [5.237, 5.391, 19.122], [5.437, 3.513, 15.213], [0.758, 1.786, 15.592], [1.115, 6.949, 12.633], [4.009, 1.766, 15.467], [7.605, 4.84, 15.881], [2.365, 2.533, 14.706], [9.09, 6.674, 15.616], [2.331, 8.509, 13.168], [2.83, 3.202, 17.774], [10.488, 10.068, 15.464], [9.185, 3.163, 15.836], [4.305, 10.025, 15.451], [5.5, 10.533, 17.642], [4.423, -0.01, 13.158], [3.749, 7.863, 14.519], [10.459, 4.992, 15.508], [8.565, 3.169, 12.399], [6.099, 3.471, 12.702], [8.14, 3.399, 17.948], [1.696, 5.102, 16.966], [2.949, 4.318, 15.158]]}, "notes_on_the_results": {"known_limit": "Where our DFT code holds a lanthanide's 4f shell in the core, it uses pslibrary's PAW files with an added f projector. That projector was set by agreement with VASP, so a repeat in VASP isn't wholly independent. "}, "run_times": ["melt and quench of 2 cells with the learned potential PET-MAD, 64 runs (165 atoms): 2,199 to 6,314 s each on 4 vCPUs (AMD EPYC, Intel Xeon).", "r²SCAN relaxation in our DFT code, 126 runs (165 atoms): 157 to 1,215 s each on 16 vCPUs (AMD EPYC, Intel Xeon).", "HSE06 single point in our DFT code, 4 runs (165 atoms): 413 to 1,012 s each on 16 vCPUs (AMD EPYC, Intel Xeon)."]}